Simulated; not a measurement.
{"formula": "Ra4CaMn2MoO12", "space_group": "R3m", "property": "band gap", "method": {"name": "HSE06, without phonons or spin–orbit coupling, but for the values that name the coupling", "program": "dft", "known_error": "In our tests on 44 magnetic insulators of 3d metals, HSE06 missed the measured gap, mostly an edge of absorption, by 0.7 eV on average, and was usually too wide."}, "notes": ["Whether the gap is direct is judged in the zone of the magnetic cell, which is twice as large as the crystal's primitive cell and folds its bands.", "Excitations within a partly filled d shell can absorb light far below this gap.", "That is with the moments along c, and is only an estimate, since a magnet's band edges may be other states in the two methods.", "The remaining notes are on the crystal's structure and ground state.", "Nearly all the compounds of Ra from which the hull is built are copies of like elements' compounds, so a missing competing phase is likelier than usual.", "r²SCAN+U can choose the wrong magnetic order, or give one to a crystal that really has none."], "structure": {"cell": {"a": 5.963, "c": 29.217}, "sites": [["Ra", "3a", 0, 0, 0], ["Ra", "3a", 0, 0, 0.1457], ["Ra", "3a", 0, 0, 0.4071], ["Ra", "3a", 0, 0, 0.5724], ["Ca", "3a", 0, 0, 0.2828], ["Mn", "3a", 0, 0, 0.6892], ["Mn", "3a", 0, 0, 0.7759], ["Mo", "3a", 0, 0, 0.8679], ["O", "9b", 0.1435, 0.8565, 0.7367], ["O", "9b", 0.1555, 0.8445, 0.8977], ["O", "9b", 0.1827, 0.8173, 0.3223], ["O", "9b", 0.191, 0.809, 0.4862]], "relaxed_in": "r²SCAN+U (U = 1.7 eV on Mn and 2.7 eV on Mo)", "starting_structure": "a guess, made by putting other elements into another crystal's structure, with its cell estimated from like compounds, by learned potentials and a fit to DFT's volumes"}, "values": {"band_gap_eV": 3.34, "gap_type": "indirect, but nearly direct", "least_direct_gap_eV": 3.36, "band_gap_with_spin_orbit_eV": 3.31, "sizes_of_the_largest_moments_within_atomic_spheres_μB": {"Mn": 2.58}}, "ground_state": {"method": "r²SCAN+U", "program": "dft", "energy_above_hull_meV_per_atom": 12, "band_gap_eV": 2.35, "band_gap_with_spin_orbit_eV": 2.32, "magnetic_order": "antiferromagnetic"}, "notes_on_the_results": {"notes": ["The gap with spin–orbit coupling is HSE06's, less the 0.03 eV that the coupling takes from the gap in r²SCAN+U on this structure."]}, "run_times": {"this_property": ["HSE06 single point with band energies (40 atoms, 9 k-points, bands at 3 k-points, spin-polarised): 1.9 min on 32 vCPUs (Intel Xeon)."]}}